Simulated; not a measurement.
{"subject": "2H-MoS₂ with Zr on 4.17% of the Mo sites (7.7×10²⁰ cm⁻³)", "series": ["Dopants on 4.17% of the Mo sites of 2H-MoS₂ (7.7×10²⁰ cm⁻³)", "Zr on Mo in 2H-MoS₂"], "host": {"name": "2H-MoS₂", "space_group": "P6_3/mmc", "conventional_vectors_ang": {"a": [3.173, 0.0, 0.0], "b": [-1.587, 2.748, 0.0], "c": [0.0, 0.0, 12.436]}, "about": "Its lattice was relaxed beforehand in our DFT code, with r²SCAN+rVV10. It's the bulk layered crystal, and not a monolayer. Where the cell has several layers, only one holds a dopant.", "conduction_edge_at": "0.53 of the way from Γ to K", "valence_edge_at": "Γ"}, "cell": {"about": "One neutral dopant in a periodic cell with the undoped lattice, so the dopants form an ordered array, all of them substitutional, with no pairs, clusters or compensating defects. It doesn't show whether so much can be dissolved, or how much of it would be active in a real sample. In particular, one neutral dopant can't form a negative DX centre by taking another's electron.", "formula": "Mo23S48Zr", "nearest_dopants_apart_ang": 11.0, "vectors_ang": [[0.0, 10.992, 0.0], [-9.52, 5.496, 0.0], [0.0, 0.0, 12.436]]}, "structure": {"method": "r²SCAN+rVV10 in VASP 6.6.1 (our patched build), on a k-mesh of 3×3×3, through Γ, with our own optimiser. PBEsol first relaxed 6 starts with no symmetry in a cell of 72 atoms: the dopant on its site, with its neighbours moved out or in, with a bond broken in either of two ways, and shaken. r²SCAN+rVV10 then relaxed the lowest few there, each with the symmetry that it nearly had, and the best once more with no symmetry and a bond stretched. A form with less symmetry is taken only if it's lower by about 0.03 eV. In r²SCAN+rVV10, a dopant whose valence differs from the replaced atom's began with a moment, and unless one is given lost it, or was lower without it. A hybrid's own relaxation, which wasn't run, might trap a carrier that this leaves free.", "site": "Mo site, beside 6 S", "point_group": "-6m2", "keeps_the_site's_symmetry": true, "dopant's_move_ang": 0.0, "bonds_ang": ["S 2.510", "S 2.510", "S 2.510", "S 2.510", "S 2.510", "S 2.510"], "the_replaced_atom's_bonds_ang": ["S 2.405", "S 2.405", "S 2.405", "S 2.405", "S 2.405", "S 2.405"], "atoms_near_the_dopant_ang": ["Zr 0.000 0.000 0.000", "S 0.000 1.951 1.578", "S 0.000 1.951 -1.578", "S -1.690 -0.976 1.578", "S -1.690 -0.976 -1.578", "S 1.690 -0.976 1.578", "S 1.690 -0.976 -1.578", "Mo -1.587 2.809 0.000", "Mo 3.226 -0.031 0.000", "Mo 1.587 2.809 0.000", "Mo -1.640 -2.779 0.000", "Mo -3.227 -0.031 0.000", "Mo 1.640 -2.779 0.000", "S 3.148 1.817 1.547", "S 3.148 1.817 -1.547", "S 0.000 -3.635 1.547", "S 0.000 -3.635 -1.547", "S -3.148 1.817 1.547", "S -3.148 1.817 -1.547"]}, "lattice_strain": {"method": "r²SCAN+rVV10 in VASP 6.6.1 (our patched build): the doped cell's stress, less the undoped cell's and corrected for the plane waves' cutoff and the forces left on its atoms, over the host's stiffness. This is the strain that would free the cell, to first order, averaged over the dopant's orientations. It includes the free carriers' own effect. The bands below are at the undoped lattice, and the gap's further change is the undoped host's under this strain, in r²SCAN+rVV10.", "known_error": "Against measured lattices, for 17 dopants in Si, Ge, diamond, GaAs, GaSb and two oxides, the median error in the strain over the dopants' density was 0.25 Å³, or 9%, with every sign right, which passed our check. In those oxides, Nb's in SrTiO₃ was 1% too large, and Sn's in In₂O₃ 37% too small. It has no layered host.", "mean_linear_strain_percent": 0.129, "by_axis_percent": {"across c": 0.714, "along c": -1.039}, "linear_strain_over_the_dopants'_density_ang3": 1.68, "gap's_further_change_eV": -0.068}, "bands": {"method": "Each method is a self-consistent run in VASP 6.6.1 (our patched build) on the structure above, with a Gaussian smearing of 0.08 eV and no spin–orbit coupling. Our own script unfolds its orbitals by projecting them on the host's Bloch states. A doped cell's band edge is where most of the weight of the host's edge state has gone, so the dopant's own states may lie in the gap beyond it. Where the dopant splits degenerate states, an edge or valley is the mean of those that fold onto one k-point of the cell. Changes are from the same cell with no dopant, and an edge's own shift is against the mean potential at the cores of the host's atoms beyond the dopant's neighbours. A share on an atom is that of the weight within all the atoms' spheres. Carriers count as free where over half of their orbital (or 35%, if that gives a whole number of them) lies on the host's few states nearest the edge, or nearly all on its nearest dozen, and the edge itself holds some. Two filled orbitals that share one such state evenly count as one. The plane waves reach 330 eV, with the PAW files Mo_sv, S_GW and Zr_sv. Levels are from the doped cell's valence edge, and their ranges are over the k-points that were run. The dopant's own are the states with over a quarter of their weight on it, within the energies that were looked at. For these levels, an edge that isn't well defined is taken as the undoped cell's, aligned by the potential at the cores, or, in a cell with no free carriers or partly filled band, as its lowest empty level, if that is higher.", "known_error": "Which of a dopant's carriers are bound, and its own levels, weren't checked against measurements, and one dopant in a cell can't be a mixture of charge states. Mo on 6.25% of In₂O₃'s In sites has no free electrons here in HSE06, though measured Mo-doped films have 2 to 5×10²⁰ cm⁻³. In our tests on F in ZnO and Al in Si, a cutoff of 620 eV with finer grids moved the meta-GGAs' change of gap, Fermi level and mass by at most 1%. For Al in 54 atoms of Si, a finer k-mesh moved HSE06's by 3%, 1% and under 1%. The array's shape matters. For 147 dopants in two shapes of cell, scaled to one concentration, r²SCAN's change of gap differed by a median of 0.012 eV (28% of it), and for one in ten by over 0.04 eV, or more than its own size.", "HSE06, a screened hybrid": {"k_mesh": "2×2×2, shifted off Γ", "spin": "It was run without spin.", "outcome": "It gives no free carriers.", "undoped_gap_eV": 1.489, "conduction_edge": {"shift_eV": 0.043, "weight_kept_percent": 95, "on_the_dopant_percent": 0.3, "split_between": [{"shift_eV": -0.041, "weight_percent": 23}, {"shift_eV": 0.036, "weight_percent": 37}, {"shift_eV": 0.095, "weight_percent": 34}]}, "valence_edge": {"note": "It isn't well defined, since the dopant spreads its weight over levels that lie well apart.", "split_between": [{"shift_eV": -0.643, "weight_percent": 16}, {"shift_eV": 0.258, "weight_percent": 81}]}, "gap_between_the_cell's_filled_and_empty_bands_at_the_k_points_run_eV": 0.333, "next_valleys": [{"band": "conduction", "at": "K", "from_the_edge_when_undoped_eV": 0.001, "change_eV": 0.036}], "impurity_bands_in_the_gap": [{"mean_eV": 0.06, "range_eV": [-0.02, 0.26], "filled_percent": 0, "on_the_dopant_percent": 10, "on_its_neighbours_percent": 13, "can_hold_electrons": 2}], "energies_looked_at_eV": [-1.3, 2.7]}, "r²SCAN, a meta-GGA": {"k_mesh": "5×5×5, through Γ", "spin": "It was run without spin.", "outcome": "The dopant mixes so strongly with the host's valence band that its holes are neither clearly free nor clearly bound, so they are given no number, Fermi level or mass.", "undoped_gap_eV": 1.03, "gap_change_eV": -0.08, "conduction_edge": {"shift_eV": 0.039, "weight_kept_percent": 94, "on_the_dopant_percent": 0.3, "split_between": [{"shift_eV": 0.006, "weight_percent": 59}, {"shift_eV": 0.089, "weight_percent": 35}]}, "valence_edge": {"shift_eV": 0.119, "weight_kept_percent": 88, "on_the_dopant_percent": 2.7, "split_between": [{"shift_eV": -0.694, "weight_percent": 10}, {"shift_eV": 0.119, "weight_percent": 88}]}, "gap_between_the_cell's_filled_and_empty_bands_at_the_k_points_run_eV": 0.153, "next_valleys": [{"band": "conduction", "at": "K", "from_the_edge_when_undoped_eV": 0.064, "change_eV": 0.027}]}, "TASK, a meta-GGA made for band gaps": {"k_mesh": "5×5×5, through Γ", "spin": "It was run without spin.", "outcome": "The dopant mixes so strongly with the host's valence band that its holes are neither clearly free nor clearly bound, so they are given no number, Fermi level or mass.", "undoped_gap_eV": 1.225, "gap_change_eV": -0.103, "conduction_edge": {"shift_eV": 0.032, "weight_kept_percent": 93, "on_the_dopant_percent": 0.2, "split_between": [{"shift_eV": -0.042, "weight_percent": 21}, {"shift_eV": 0.051, "weight_percent": 71}]}, "valence_edge": {"shift_eV": 0.136, "weight_kept_percent": 86, "on_the_dopant_percent": 2.8, "split_between": [{"shift_eV": -0.684, "weight_percent": 11}, {"shift_eV": 0.136, "weight_percent": 86}]}, "gap_between_the_cell's_filled_and_empty_bands_at_the_k_points_run_eV": 0.197, "next_valleys": [{"band": "conduction", "at": "K", "from_the_edge_when_undoped_eV": -0.072, "change_eV": 0.037}], "notes": ["In this method the undoped conduction band has another state 0.07 eV further into the gap than the edge that is followed, and so a narrower gap than is given."]}, "LAK, a meta-GGA made for gaps and bonding": {"k_mesh": "5×5×5, through Γ", "spin": "It was run without spin.", "outcome": "The dopant mixes so strongly with the host's valence band that its holes are neither clearly free nor clearly bound, so they are given no number, Fermi level or mass.", "undoped_gap_eV": 1.08, "gap_change_eV": -0.088, "conduction_edge": {"shift_eV": 0.04, "weight_kept_percent": 94, "on_the_dopant_percent": 0.3, "split_between": [{"shift_eV": -0.03, "weight_percent": 24}, {"shift_eV": 0.031, "weight_percent": 34}, {"shift_eV": 0.088, "weight_percent": 36}]}, "valence_edge": {"shift_eV": 0.128, "weight_kept_percent": 87, "on_the_dopant_percent": 2.7, "split_between": [{"shift_eV": -0.675, "weight_percent": 10}, {"shift_eV": 0.128, "weight_percent": 87}]}, "gap_between_the_cell's_filled_and_empty_bands_at_the_k_points_run_eV": 0.181, "next_valleys": [{"band": "conduction", "at": "K", "from_the_edge_when_undoped_eV": 0.039, "change_eV": 0.03}]}, "agreement": "At the undoped lattice the gap narrows in r²SCAN, TASK and LAK."}, "run_times": ["PBEsol relaxation of a doped cell in VASP, 6 runs (72 atoms): 435 to 981 s each on 16 vCPUs (AMD EPYC, Intel Xeon).", "r²SCAN+rVV10 relaxation of a doped cell in VASP, 2 runs (72 atoms): 1,055 to 2,025 s each on 32 vCPUs (AMD EPYC).", "r²SCAN bands of the doped cell in VASP (72 atoms): 1,090 s on 32 vCPUs (AMD EPYC).", "r²SCAN+rVV10 stress of the doped cell in VASP (72 atoms): 1,708 s on 32 vCPUs (AMD EPYC).", "r²SCAN+rVV10 stress of the undoped cell in VASP (72 atoms): 1,546 s on 32 vCPUs (AMD EPYC).", "r²SCAN bands of the undoped cell in VASP (72 atoms): 1,022 s on 32 vCPUs (Intel Xeon).", "r²SCAN bands of the undoped cell with carriers in a uniform background in VASP (72 atoms): 917 s on 32 vCPUs (AMD EPYC).", "TASK bands of the doped cell in VASP (72 atoms): 653 s on 32 vCPUs (AMD EPYC).", "TASK bands of the undoped cell in VASP (72 atoms): 908 s on 32 vCPUs (Intel Xeon).", "TASK bands of the undoped cell with carriers in a uniform background in VASP (72 atoms): 1,295 s on 32 vCPUs (AMD EPYC).", "LAK bands of the doped cell in VASP (72 atoms): 801 s on 32 vCPUs (AMD EPYC).", "LAK bands of the undoped cell in VASP (72 atoms): 983 s on 32 vCPUs (AMD EPYC).", "LAK bands of the undoped cell with carriers in a uniform background in VASP (72 atoms): 969 s on 32 vCPUs (AMD EPYC).", "HSE06 bands of the doped cell in VASP (72 atoms): 7,542 s on 32 vCPUs (Intel Xeon).", "HSE06 bands of the undoped cell in VASP (72 atoms): 8,157 s on 32 vCPUs (Intel Xeon).", "HSE06 bands of the undoped cell with carriers in a uniform background in VASP (72 atoms): 7,389 s on 32 vCPUs (Intel Xeon)."]}